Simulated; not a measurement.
{"formula": "Li5AlS4", "space_group": "P2_1/m", "property": "elastic stiffness", "method": {"name": "r²SCAN, from the stresses under strains of about 1% with the atoms relaxed, at 0 K", "program": "dft", "known_error": "In our tests of r²SCAN on semiconductors and insulators without moments, the bulk modulus was typically 6% from the measured one (167 crystals), and the shear modulus 4%, mostly too high (57)."}, "notes": ["The constants are the independent ones, in Voigt's notation, with x along a and y in the plane of a and b.", "The first three moduli are a polycrystal's, as Hill's means of Reuss's and Voigt's bounds, and they give the sound speeds and the Debye temperature. The hydrostatic bulk modulus is a single crystal's, in the limit of zero pressure. The minimum conductivity is Cahill's estimate of what vibrations alone would carry in the same solid fully disordered, at high temperature, and isn't the crystal's.", "An elastically stable crystal can still have unstable vibrations.", "The remaining notes are on the crystal's structure and ground state.", "The gap in r²SCAN is typically 20 to 30% too narrow, by our tests."], "caution": "Some of these results are doubtful; see the notes after them.", "values": {"bulk_modulus_GPa": 36.7, "shear_modulus_GPa": 17.9, "young_modulus_GPa": 46.3, "poisson_ratio": 0.29, "elastically_stable": true, "elastic_constants_GPa": {"C11": 67.5, "C12": 14.6, "C13": 14.1, "C22": 74.5, "C23": 32.3, "C33": 69.3, "C44": 16.4, "C55": 21.6, "C66": 20.7, "C15": 1.1, "C25": -10.6, "C35": 12.4, "C46": -11.5}, "density_g_per_cm3": 1.89, "hydrostatic_bulk_modulus_GPa": 36.3, "bulk_modulus_bounds_GPa": [36.3, 37.0], "shear_modulus_bounds_GPa": [14.1, 21.8], "universal_anisotropy_index": 2.7, "bulk_over_shear_modulus": 2.04, "young_moduli_along_x_y_z_GPa": [63.5, 44.9, 40.5], "linear_compressibilities_along_x_y_z_per_TPa": [11.4, 6.68, 9.48], "longitudinal_sound_speed_km_per_s": 5.65, "transverse_sound_speed_km_per_s": 3.08, "mean_sound_speed_km_per_s": 3.43, "debye_temperature_K": 400, "minimum_lattice_thermal_conductivity_W_per_m_K": 1.0}, "structure": {"cell": {"a": 6.227, "b": 7.785, "c": 6.867, "beta": 90.76}, "sites": [["Li", "2a", 0, 0, 0], ["Li", "2e", 0.0159, 0.25, 0.4642], ["Li", "2e", 0.3446, 0.25, 0.8347], ["Li", "4f", 0.354, 0.5154, 0.3343], ["Al", "2e", 0.6322, 0.25, 0.1739], ["S", "2e", 0.2687, 0.25, 0.175], ["S", "2e", 0.7522, 0.25, 0.8676], ["S", "4f", 0.243, 0.5147, 0.6697]], "relaxed_in": "r²SCAN", "starting_structure": "a calculated one from the Open Quantum Materials Database"}, "ground_state": {"method": "r²SCAN", "program": "dft", "energy_above_hull_meV_per_atom": 10, "magnetic_order": "none"}, "notes_on_the_results": {"notes": ["The crystal is so anisotropic that its polycrystal's shear modulus, and what follows from that, is only a rough guide.", "The remaining notes are on the crystal's structure and ground state.", "The crystal lies 10 meV per atom above another structure of this formula, one built by analogy with a form of Li₅AlO₄, in space group Pmmn."]}, "run_times": {"this_property": ["r²SCAN relaxation in a fixed cell for the elastic constants, 9 runs (20 atoms, 60 k-points): from 8 s (3 steps) to 21 s (5 steps) on 16 vCPUs (AMD EPYC), summing to 2.1 min."]}}